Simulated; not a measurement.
{"formula": "CoRu2Ir9", "space_group": "P4/mmm", "property": "magnetic moments under pressure", "method": {"name": "r²SCAN, from cells of slightly less and more volume with the shape and atoms relaxed, at 0 K", "program": "dft", "known_error": "In our tests of r²SCAN on three strongly magnetic metals, the net moment's fall with pressure was within 12% of the measured one in two of them, but three times too small in YFe₂, and in 29 crystals whose d ln m/d ln V was 1 or more, another meta-GGA found no magnetic order in half, and typically differed by a factor of two in the rest."}, "notes": ["The values leave out spin–orbit coupling.", "The remaining notes are on the crystal's structure and ground state.", "r²SCAN puts the magnetic metals Cr, Fe and Co too low in energy beside many of their compounds, so one that has been made can seem unstable, most of all where that element is among its competing phases.", "r²SCAN can give a metal moments that are too large, or that the real one lacks, and can choose the wrong order."], "values": {"log_moment_slope_with_log_volume": 1.48, "hydrostatic_bulk_modulus_GPa": 349}, "structure": {"cell": {"a": 3.815, "c": 11.431}, "sites": [["Co", "1a", 0, 0, 0], ["Ru", "2g", 0, 0, 0.3284], ["Ir", "1c", 0.5, 0.5, 0], ["Ir", "2e", 0, 0.5, 0.5], ["Ir", "2h", 0.5, 0.5, 0.3341], ["Ir", "4i", 0, 0.5, 0.1655]], "relaxed_in": "r²SCAN", "starting_structure": "a calculated one from the Alexandria database"}, "ground_state": {"method": "r²SCAN", "program": "dft", "energy_above_hull_meV_per_atom": 9, "magnetic_order": "antiferromagnetic"}, "notes_on_the_results": {"notes": ["With 2% less and more volume (steps of 0.02 in ln V), and the shape and atoms relaxed, in the same magnetic order, the pressure changes by +7.34 and −6.64 GPa, which is a bulk modulus of 349 GPa. Each 1% of volume changes a by 0.33% and c by 0.34%.", "The integral of the spin density's size, which is 0.23 μB per atom, changes by −3.09% when squeezed and by +2.84% when stretched, so d ln m/d ln V is 1.48."]}, "run_times": {"this_property": ["r²SCAN relaxation in a fixed cell, 6 runs (24 atoms, 320 k-points, spin-polarised): from 2.9 min (2 steps) to 4.4 min (4 steps) on 16 vCPUs (Intel Xeon), summing to 22 min."]}}